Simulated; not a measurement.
{"formula": "In7AlP8", "space_group": "F-43m", "property": "Seebeck coefficient against doping and temperature", "of": {"carriers": "holes"}, "method": {"name": "Boltzmann equation at a constant relaxation time, on r²SCAN's bands with spin–orbit coupling and without rVV10", "program": "The DFT code and BoltzTraP2 26.3.1"}, "notes": ["BoltzTraP2 interpolated the bands from 80 k-points that symmetry leaves distinct, and misses further points near the edges by about 1 meV.", "Each mass is that of one parabolic band with as many holes and the same conductivity or Seebeck coefficient.", "While one sign of carrier conducts, the coefficient depends on how the relaxation time changes with energy, and not on its length. The second set of values has scattering in proportion to the density of states, which in doped crystals missed measurements by more, nearly always falling short, and sometimes had the wrong sign.", "The highest power factor is sought among the dopings of 10¹⁷ to 10²¹ per cm³ that give the coefficient the carriers' own sign, and leave the Fermi level within 0.5 eV of the gap.", "Doping only moves the Fermi level in the static crystal's bands, which is crude at 10²¹ per cm³. Phonon drag and polarons are left out, and whether the crystal can be so doped or so heated isn't calculated.", "The remaining notes are on the crystal's structure and ground state.", "The gap in r²SCAN+rVV10 is typically 20 to 30% too narrow, by our tests."], "caution": "Some of these results are doubtful; see the notes after them.", "values": {"net_doping_per_cm3": [1e+18, 1e+19, 1e+20, 1e+21], "seebeck_coefficient_microvolt_per_K": {"300 K": [535, 340, 167, 51], "600 K": [643, 446, 254, 93], "900 K": [696, 499, 303, 122]}, "seebeck_coefficient_with_scattering_by_density_of_states_microvolt_per_K": {"300 K": [455, 263, 111, 31], "600 K": [573, 376, 194, 61], "900 K": [625, 438, 247, 86]}, "conductivity_over_relaxation_time_1e18_per_ohm_m_s": {"300 K": [0.046, 0.46, 4.6, 48], "600 K": [0.046, 0.46, 4.7, 47], "900 K": [0.046, 0.46, 4.6, 45]}, "undoped_seebeck_coefficient_microvolt_per_K": {"900 K": -419}, "undoped_seebeck_coefficient_with_scattering_by_density_of_states_microvolt_per_K": {"900 K": -726}, "undoped_conductivity_over_relaxation_time_1e18_per_ohm_m_s": {"900 K": 0.0013}, "undoped_carriers_of_each_sign_per_cm3": {"900 K": 5900000000000000.0}, "fermi_level_below_the_valence_band_top_eV": {"300 K": [-0.09, -0.03, 0.05, 0.24], "600 K": [-0.24, -0.12, 0.01, 0.23], "900 K": [-0.42, -0.24, -0.05, 0.21]}, "conductivity_mass_in_electron_masses": {"300 K": [0.62, 0.62, 0.62, 0.59], "600 K": [0.61, 0.61, 0.6, 0.6], "900 K": [0.61, 0.61, 0.61, 0.62]}, "seebeck_mass_in_electron_masses": {"300 K": [1.4, 1.4, 1.5, 1.7], "600 K": [1.6, 1.6, 1.6, 1.7], "900 K": [1.6, 1.6, 1.6, 1.5]}, "highest_power_factor_over_relaxation_time_1e10_W_per_m_K2_s": {"300 K": 15, "600 K": 44, "900 K": 71}, "doping_at_that_power_factor_per_cm3": {"300 K": 3e+20, "600 K": 6e+20, "900 K": 7e+20}, "seebeck_coefficient_at_that_power_factor_microvolt_per_K": {"300 K": 102, "600 K": 128, "900 K": 153}, "gap_of_these_bands_eV": 1.35}, "structure": {"cell": {"a": 11.663}, "sites": [["In", "4a", 0, 0, 0], ["In", "24g", 0.0006, 0.25, 0.25], ["Al", "4b", 0.5, 0.5, 0.5], ["P", "16e", 0.3806, 0.3806, 0.3806], ["P", "16e", 0.875, 0.875, 0.875]], "relaxed_in": "r²SCAN+rVV10", "starting_structure": "an ordered model of a disordered alloy, made by putting other elements into a structure from the Materials Project or the Crystallography Open Database and relaxing it with the learned potential PET-OMat"}, "ground_state": {"method": "r²SCAN+rVV10", "program": "dft", "energy_above_hull_meV_per_atom": 9, "magnetic_order": "none"}, "notes_on_the_results": {"notes": ["The bands have a gap of 1.35 eV, against a gap of 1.38 eV without spin–orbit coupling.", "Within 0.3 eV of their top, the valence bands have maxima at Γ (one valley, shared by 2 bands) and at Γ (one valley, 0.10 eV lower).", "The undoped values hang on the gap, and the coefficient above all on the assumption that electrons and holes have the same relaxation time. At 900 K they hold only for a perfect crystal, since a real one's defects can outnumber so few carriers. At 900 K the coefficient can be tens of μV/K off, since the sums count no state over 18 kT from the Fermi level. At 300 and 600 K the gap is too wide for the sums to give them."], "on_the_method": {"known_error": "In our only tests with gaps over 1 eV in r²SCAN, on three oxides and TiCoSb, whose gaps reach 2.2 eV, it fell short of all 14 measured coefficients, typically by a third."}}, "run_times": {"this_property": ["r²SCAN single point, 2 runs (16 atoms): 6 s (3×3×3 k-mesh) and 10 s (5×5×5 k-mesh) on 4 vCPUs (AMD EPYC).", "r²SCAN single point with band energies, 2 runs (16 atoms, 3×3×3 k-mesh): 11 s (bands at 2 k-points) and 14 s (bands at 22 k-points) on 4 vCPUs (AMD EPYC).", "r²SCAN+SOC single point with band energies, 4 runs (16 atoms, 3×3×3 k-mesh): from 11 s (bands at 10 k-points) to 44 s (bands at 42 k-points) on 16 vCPUs (AMD EPYC), summing to 1.8 min.", "BoltzTraP2, band interpolation and Boltzmann transport (16 atoms, 40 bands, 80 irreducible k-points): 10 s on 4 vCPUs (AMD EPYC).", "BoltzTraP2, band interpolation and search for valleys (16 atoms, 40 bands, 80 irreducible k-points): 5 s on 4 vCPUs (AMD EPYC).", "Together these used 32 vCPU-minutes."]}}